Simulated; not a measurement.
{"formula": "HoCuS2", "space_group": "Pnma", "property": "band gap under pressure", "method": {"name": "r²SCAN, from cells of slightly less and more volume with the shape and atoms relaxed, at 0 K", "program": "our DFT code", "known_error": "In our tests of r²SCAN on nine mostly stiff crystals without moments, the gap's dE/d ln V was on average 1.0 eV from the measured one and its dE/dP 7 meV per GPa, though a soft crystal's error per GPa can be many times that; none of those tests used our PAW files with 4f in the core."}, "notes": ["With 4f held in the core, the band edges are those of the other electrons, and the real crystal may have a 4f level between them.", "The remaining notes are on the crystal's structure and ground state.", "Ho is calculated as trivalent, with its 4f electrons held in the core, so their moment and levels are left out. Its PAW file is pslibrary's, regenerated with an added f projector that was set by agreement with VASP.", "r²SCAN puts Cu's and Ag's filled d levels too high, so such a compound's gap is typically 0.6 to 1.1 eV too narrow, and can close."], "caution": "Some of these results are doubtful; see the notes after them.", "structure": {"cell": {"a": 13.345, "b": 3.925, "c": 6.225}, "sites": [["Ho", "4c", 0.1342, 0.25, 0.0009], ["Cu", "4c", 0.4562, 0.25, 0.1225], ["S", "4c", 0.2965, 0.25, 0.258], ["S", "4c", 0.4606, 0.25, 0.7452]], "relaxed_in": "r²SCAN", "starting_structure": "a measured one from the Crystallography Open Database"}, "values": {"gap_slope_with_pressure_meV_per_GPa": -16.1, "gap_slope_with_log_volume_eV": 1.28, "least_direct_gap_slope_with_log_volume_eV": 0.44, "hydrostatic_bulk_modulus_GPa": 79.5}, "ground_state": {"method": "r²SCAN", "program": "our DFT code", "energy_above_hull_meV_per_atom": 0, "band_gap_eV": 1.88, "magnetic_order_without_4f_moments": "none"}, "notes_on_the_results": {"notes": ["With 2% less and more volume (steps of 0.02 in ln V), and the shape and atoms relaxed, the pressure changes by +1.65 and −1.53 GPa, which is a bulk modulus of 79.5 GPa. Each 1% of volume changes a by 0.40%, b by 0.34% and c by 0.26%.", "The r²SCAN gap changes by −27 meV when squeezed and by +24 meV when stretched, so dE/d ln V is 1.28 eV and dE/dP is −16.1 meV per GPa.", "The least direct gap changes by −10 meV when squeezed and by +8 meV when stretched, so its dE/d ln V is 0.44 eV and its dE/dP is −5.5 meV per GPa.", "A slope of under 1 eV in the volume is within the method's error, so even its sign is unsure."]}, "run_times": {"this_property": ["Our DFT code, r²SCAN relaxation in a fixed cell, 6 runs (16 atoms, 112 k-points): from 18 s (2 steps) to 31 s (5 steps) on 16 vCPUs (AMD EPYC), summing to 2.4 min.", "Our DFT code, r²SCAN single point with band energies, 3 runs (16 atoms, 30 k-points, bands at 23 k-points): 18 to 21 s each on 4 vCPUs (AMD EPYC), summing to 59 s.", "Together these used 42 vCPU-minutes."]}}